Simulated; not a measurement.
{"formula": "MnPS4", "space_group": "P-1", "property": "refractive index and optical absorption", "method": {"name": "r²SCAN+rVV10 by independent particles, moved to HSE06's gap, without excitons, local fields, phonons or spin–orbit coupling", "program": "dft", "known_error": "We have no test on magnets, and in our tests on 54 other crystals with direct gaps over 1.2 eV, it missed the refractive index measured below the gap by 3% on average."}, "notes": ["In a magnet one shift for all transitions is crude, and those within an ion's own shell, which colour many such crystals, are missing. Local fields would lower the index and the absorption most for light polarised perpendicular to its layers. In our tests on four layered semiconductors, that index less the one within the layers was 0.2 to 0.6 too high, so a large birefringence may be half the real one, and a small one many times too small or of the wrong sign.", "HSE06 can hold up moments and open a false gap in a compound that is really a metal, as many with one d electron or a mixed valence are.", "The onsets share the error of HSE06's gap. In our tests on 44 magnetic insulators of 3d metals, HSE06 missed the measured gap, mostly an edge of absorption, by 0.7 eV on average, and was usually too wide.", "The remaining notes are on the crystal's structure and ground state.", "Without a U, the gap in r²SCAN+rVV10 of a compound with moments on an open d shell can be several times too narrow.", "r²SCAN+rVV10 can choose the wrong magnetic order, or give one to a crystal that really has none."], "caution": "The crystal's structure or ground state is in some doubt; see the notes after the results.", "structure": {"cell": {"a": 6.412, "b": 6.075, "c": 6.863, "alpha": 90.13, "beta": 109.63, "gamma": 91.06}, "sites": [["Mn", "2i", 0.2479, 0.0144, 0.2405], ["P", "2i", 0.208, 0.8374, 0.7992], ["S", "2i", 0.0897, 0.3182, 0.3389], ["S", "2i", 0.1088, 0.1499, 0.8381], ["S", "2i", 0.3721, 0.7208, 0.0877], ["S", "2i", 0.4008, 0.7969, 0.6147]], "relaxed_in": "r²SCAN+rVV10", "starting_structure": "a calculated one from the Open Quantum Materials Database"}, "values": {"refractive_index_at_long_wavelengths": 2.71, "electronic_permittivity": 7.37, "refractive_index_at_589_nm": 3.04, "refractive_index_at_589_nm_by_polarisation": {"at 34° from c": 2.24, "at 34° from b": 2.86, "nearly perpendicular to the bc plane": 3.81}, "birefringence_at_long_wavelengths": 0.608, "birefringence_at_589_nm": 1.572, "abbe_number": null, "onset_of_direct_absorption_at_1_per_μm_eV": 1.38, "onset_above_band_gap_eV": 0.26, "onset_of_direct_absorption_at_10_per_μm_eV": 2.25, "direct_absorption_at_589_nm_per_μm": 5.6, "efficiency_of_an_ideal_solar_cell_0.5_μm_thick_by_direct_absorption_percent": 24.8}, "ground_state": {"method": "r²SCAN+rVV10", "program": "dft", "energy_above_hull_meV_per_atom": 11, "magnetic_order": "antiferromagnetic"}, "notes_on_the_results": {"notes": ["Every transition is moved up by 0.64 eV, which makes the least direct gap 1.33 eV, as in HSE06. The band gap in HSE06 is 1.12 eV, and without phonons nothing is absorbed between the two.", "The transition across r²SCAN+rVV10's least direct gap is weak: its Kane energy 2|p|²/m is 0.05 eV, as a mean over polarisations. The first transition at that point whose mean Kane energy is 1 eV or more lies 1.35 eV higher.", "Some polarisation reaches 1 per μm at 1.34 eV, and at 1.69 eV all of them do, a spread of 0.35 eV. The first polarisation lies at 30° from c and the last at 22° from b, 64° apart.", "Up to 8 eV, the mean ε₂, smoothed by 0.1 eV, has peaks of 5.3 at 2.5 eV and 5.5 at 4.4 eV.", "Light of 589 nm lies above the direct gap, so the index there is the real part of a complex one, which we haven't tested and which can change fast with the wavelength. The mean index doesn't rise from 656 nm to 486, where it is 3.08 and 2.87, so it has no Abbe number.", "Sunlight (AM1.5G) offers 43.8 mA/cm² above the band gap of 1.12 eV, of which a film 500 nm thick on a mirror, with no reflection at its front, absorbs 32.8 by direct transitions. With only the radiative loss of a perfect absorber with that gap, a film's efficiency would be 24.8%.", "The remaining notes are on the crystal's structure and ground state.", "The crystal's relaxation moved far from the starting structure."]}, "run_times": {"this_property": ["HSE06 single point with band energies (24 atoms, 18 k-points, bands at 8 k-points, spin-polarised): 56 s on 32 vCPUs (AMD EPYC).", "r²SCAN+rVV10 single point with independent-particle optics, 2 runs (24 atoms, 80 k-points, spin-polarised): 52 s (1 k-point for the optics, 54 empty bands) and 28 min (116 empty bands, k·p interpolation between the k-points) on 16 vCPUs (AMD EPYC).", "Together these used 8.2 vCPU-hours."]}}